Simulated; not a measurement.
{"material": "Ta₂B on BP(001)", "family": "metallic compounds on III–V and II–VI semiconductors", "design": {"semiconductor": "BP", "face": "(001)", "contact": "Ta2B"}, "name": "Ta₂B on BP(001)", "semiconductor": "BP", "semiconductor_face": "(001)", "contact": "Ta2B", "contact_structure": "relaxed from COD 1511330", "contact_space_group": "I4/mcm", "spin": "none, so any magnetic order is left out", "terminating_element": null, "segregated_element": null, "method": "Periodic cells of alternating semiconductor and contact, each with two interfaces and its own orientation of the contact, which takes the strain. The learned potential PET-MAD chose each cell's endings and arrangement. Our DFT code then relaxed all but the semiconductor's middle in r²SCAN (PAW, 480 eV). A barrier joins r²SCAN's Fermi level to the bulk's HSE06 band edges through the electrostatic potential in that middle, with spin–orbit coupling in the valence edge. It and the interface energy are means of the cell's two interfaces. The interface energy is against the bulk semiconductor and the strained contact, whose strain energy is the learned potential's, at the chemical potentials given, which are in the middle of any range that is left free, and against the pure element for any added atoms. That with no reservoir has each cell at the potentials that favour it least, of those that the two crystals allow. A relaxation has settled once its forces are under 0.12 eV/Å and the next step promises under 0.03 eV, or once they are under 0.35 eV/Å and two steps have gained under 0.03 eV.", "check_against_measurements": {"summary": "This method failed its comparison with measurements on such contacts. Against 47 published barriers of cleanly laid contacts on III–V crystals, nearly all pure metals and two on an antimony-covered face, it was 0.30 eV off (root mean square), and 0.19 eV too low on average. The difference between two contacts on one crystal was 0.22 eV off, which is worse than the 0.17 eV of predicting none, though the difference between two semiconductors under one metal did beat that. These compounds, the ordered alloys and interface energies are unchecked. So these values are this method's, and aren't known to be a real contact's.", "properties": {}}, "notes": ["with one cell, the barrier is that of the arrangement found, and another search could give a different one", "every interface is clean and at 0 K; the search lets the outer 3 to 4 Å of each crystal mix, which for a reactive metal can take up most or all of the contact, as that may be only 11 Å thick", "the search is short and can miss the lowest arrangement, and the barriers have no image lowering or band bending", "the k-mesh is shifted to leave out the zone's centre, so states at a band's very edge aren't sampled; a negative barrier means that the Fermi level lies in the band, and its size is rough", "VASP supplied the band edges' small steps from the k-mesh to the true extrema, and the spin–orbit shift"], "electron_barrier_eV": 1.02, "hole_barrier_eV": 0.93, "hse06_band_gap_eV": 1.95, "interface_energy_J_per_m2": 1.82, "interface_energy_with_no_reservoir_J_per_m2": 2.31, "values_are": "means over the cells", "cells_without_a_result": 0, "barrier_standard_error_eV": 0.14, "barrier_standard_error_is": "from the 0.14 eV by which such a contact's cells usually scatter", "chemical_potentials_against_the_elements_eV": {"B": -0.48, "P": -0.48, "Ta": -0.64}, "cells": [{"contact_face": "(211)", "contact_strains_percent": [6.5, -5.3], "area_angstrom2": 71.9, "formula": "B86P71Ta48", "electron_barrier_eV": 1.02, "hole_barrier_eV": 0.93, "interface_energy_J_per_m2": 1.82, "k_mesh": [4, 4, 1], "largest_force_eV_per_angstrom": 0.064, "relaxation_settled": true, "thickest_mixed_layer_angstrom": 0.0, "contact_atoms": 71, "contact_atoms_over_3.6_angstrom_from_the_semiconductors": 47, "structure_from_the_learned_potential": {"lattice_angstrom": [[-6.409, -3.205, 0.0], [3.205, -9.614, 0.0], [-4.179, 1.512, 36.077]], "species": ["Ta", "Ta", "Ta", "Ta", "Ta", "Ta", "Ta", "Ta", "B", "B", "B", "Ta", "B", "Ta", "Ta", "Ta", "Ta", "Ta", "Ta", "Ta", "P", "B", "P", "P", "P", "P", "P", "P", "P", "B", "B", "B", "B", "B", "B", "B", "P", "P", "P", "P", "P", "P", "P", "B", "B", "B", "B", "B", "B", "B", "P", "P", "P", "P", "P", "P", "P", "B", "B", "B", "B", "B", "B", "B", "P", "P", "P", "P", "P", "P", "P", "B", "B", "B", "B", "B", "B", "B", "P", "P", "P", "P", "P", "P", "P", "B", "B", "B", "B", "B", "B", "B", "P", "P", "P", "P", "P", "P", "P", "B", "B", "B", "B", "B", "B", "B", "P", "P", "P", "P", "P", "P", "P", "B", "B", "B", "B", "B", "B", "B", "P", "P", "P", "P", "P", "P", "P", "B", "B", "B", "B", "B", "B", "B", "P", "P", "P", "P", "P", "P", "P", "B", "B", "B", "B", "B", "B", "B", "P", "P", "P", "P", "P", "P", "P", "B", "B", "Ta", "Ta", "Ta", "Ta", "Ta", "Ta", "Ta", "Ta", "B", "B", "B", "Ta", "B", "Ta", "Ta", "Ta", "Ta", "Ta", "Ta", "Ta", "B", "B", "B", "B", "Ta", "Ta", "Ta", "Ta", "Ta", "Ta", "Ta", "Ta", "B", "B", "B", "B", "Ta", "Ta", "Ta", "Ta", "Ta", "Ta", "Ta", "Ta", "B", "B", "B", "B"], "cartesian_positions_angstrom": [[-4.544, -2.827, -14.993], [-2.932, -7.603, -14.9], [0.671, -5.169, -14.653], [2.268, -10.016, -14.666], [-2.053, -4.785, -14.654], [-0.443, -9.543, -14.65], [-3.265, -10.375, -14.506], [-4.845, -5.548, -14.368], [-2.281, -2.376, -14.263], [-0.671, -7.142, -14.188], [-1.445, -11.016, -13.057], [-0.565, -2.915, -12.78], [-3.169, -6.01, -12.818], [1.064, -7.776, -12.611], [-3.349, -3.612, -12.363], [-6.043, -3.322, -12.274], [-4.472, -8.051, -12.22], [-1.663, -8.434, -12.213], [-0.96, -5.626, -12.191], [0.694, -10.54, -12.17], [-3.066, -10.419, -12.075], [-4.731, -5.549, -11.976], [-1.574, -3.248, -10.418], [-4.773, -6.509, -10.27], [1.498, -6.473, -10.221], [1.556, -9.313, -10.228], [-4.75, -2.614, -10.179], [-1.625, -6.756, -10.152], [-1.562, -9.859, -10.059], [0.011, -3.22, -9.174], [-3.148, -3.162, -9.131], [-3.2, -12.711, -9.114], [-3.216, -6.442, -9.093], [-0.043, -6.465, -9.032], [-3.256, -9.661, -9.028], [0.04, -9.6, -8.97], [0.012, -1.578, -8.049], [-3.202, -4.798, -8.015], [-0.027, -4.81, -7.978], [-3.245, -8.028, -7.935], [-3.115, -1.604, -7.908], [-0.004, -8.013, -7.857], [-3.23, -11.208, -7.865], [-4.804, -4.795, -6.87], [-1.617, -4.792, -6.836], [1.57, -4.815, -6.809], [-1.539, -1.598, -6.801], [-1.575, -11.218, -6.801], [-1.631, -8.015, -6.784], [1.594, -8.021, -6.737], [-4.797, -3.214, -5.685], [-1.601, -9.617, -5.658], [-1.62, -6.395, -5.679], [-1.584, -3.206, -5.679], [1.618, -9.627, -5.643], [1.59, -6.401, -5.649], [-4.815, -6.399, -5.7], [-3.216, -6.403, -4.543], [-3.196, -3.205, -4.544], [0.003, -9.619, -4.526], [-0.015, -6.405, -4.531], [0.007, -3.205, -4.54], [3.22, -9.616, -4.528], [-3.208, -9.614, -4.527], [-3.205, -4.807, -3.399], [-3.205, -1.602, -3.399], [0.0, -8.012, -3.399], [0.0, -4.807, -3.399], [0.0, -1.602, -3.399], [-3.205, -11.216, -3.399], [-3.205, -8.012, -3.399], [-1.602, -8.012, -2.266], [-1.602, -4.807, -2.266], [-1.602, -1.602, -2.266], [1.602, -8.012, -2.266], [1.602, -4.807, -2.266], [-4.807, -4.807, -2.266], [-1.602, -11.216, -2.266], [-1.602, -6.409, -1.133], [-1.602, -3.205, -1.133], [1.602, -9.614, -1.133], [1.602, -6.409, -1.133], [-4.807, -6.409, -1.133], [-4.807, -3.205, -1.133], [-1.602, -9.614, -1.133], [0.0, -9.614, 0.0], [0.0, -6.409, 0.0], [0.0, -3.205, 0.0], [0.0, 0.0, 0.0], [-3.205, -9.614, 0.0], [-3.205, -6.409, 0.0], [-3.205, -3.205, 0.0], [0.0, -8.012, 1.133], [0.0, -4.807, 1.133], [0.0, -1.602, 1.133], [-3.205, -11.216, 1.133], [-3.205, -8.012, 1.133], [-3.205, -4.807, 1.133], [-3.205, -1.602, 1.133], [-1.602, -1.602, 2.266], [1.602, -8.012, 2.266], [1.602, -4.807, 2.266], [-4.807, -4.807, 2.266], [-1.602, -11.216, 2.266], [-1.602, -8.012, 2.266], [-1.602, -4.807, 2.266], [1.602, -9.614, 3.399], [1.602, -6.409, 3.399], [-4.807, -6.409, 3.399], [-4.807, -3.205, 3.399], [-1.602, -9.614, 3.399], [-1.602, -6.409, 3.399], [-1.602, -3.205, 3.399], [-0.005, -3.207, 4.534], [3.206, -9.617, 4.531], [-3.205, -9.612, 4.54], [-3.202, -6.405, 4.536], [-3.201, -3.203, 4.532], [-0.004, -9.619, 4.533], [0.001, -6.406, 4.536], [-0.007, -1.607, 5.663], [-3.204, -11.224, 5.669], [-3.207, -8.003, 5.677], [-3.187, -4.799, 5.67], [-0.002, -11.222, 5.672], [-0.011, -8.016, 5.657], [-0.005, -4.803, 5.68], [-4.798, -4.792, 6.764], [1.586, -8.048, 6.776], [-1.602, -7.996, 6.811], [-1.607, -1.613, 6.811], [1.596, -4.794, 6.813], [-1.6, -11.212, 6.816], [-1.594, -4.809, 6.844], [1.578, -6.454, 7.877], [-4.814, -3.231, 7.916], [-4.777, -6.345, 7.93], [-1.612, -9.585, 7.939], [1.57, -9.635, 7.944], [-1.573, -3.2, 7.978], [-1.597, -6.42, 8.003], [-3.246, -9.644, 8.992], [-3.208, -3.232, 9.043], [3.185, -9.598, 9.049], [0.068, -3.11, 9.086], [-0.033, -9.608, 9.1], [0.021, -6.44, 9.094], [-3.203, -6.417, 9.143], [0.492, -4.748, 10.077], [-3.258, -11.202, 10.129], [-0.232, -11.286, 10.152], [-3.66, -8.123, 10.165], [-3.065, -4.779, 10.323], [0.012, -1.485, 10.322], [0.022, -8.013, 10.349], [-4.679, -4.53, 11.533], [-3.304, -8.922, 11.992], [-0.69, -5.741, 12.029], [1.049, -10.514, 12.019], [-1.882, -11.39, 12.169], [1.768, -7.695, 12.24], [0.187, -3.078, 12.254], [-3.532, -6.594, 12.271], [-2.605, -3.617, 12.611], [-0.993, -8.477, 12.663], [1.546, -5.326, 12.848], [2.88, -9.696, 13.032], [0.852, -9.063, 14.089], [-4.762, -4.22, 14.082], [-0.88, -4.26, 14.122], [-3.108, -9.01, 14.328], [-1.085, -1.811, 14.517], [-0.586, -10.963, 14.536], [0.489, -6.624, 14.553], [-2.219, -6.2, 14.57], [-5.022, -6.956, 14.876], [-3.376, -11.691, 14.943], [-2.486, -3.746, 14.984], [-0.862, -8.536, 15.035], [-4.837, -2.75, 16.402], [-3.273, -7.52, 16.427], [-0.716, -4.314, 16.55], [0.912, -9.123, 16.541], [-3.539, -5.073, 16.801], [-1.894, -9.919, 16.838], [0.206, -1.473, 16.861], [1.82, -6.274, 16.88], [-2.594, -2.245, 17.149], [-1.009, -7.058, 17.13], [-4.861, -7.026, 17.295], [-3.241, -11.856, 17.315], [-0.86, -2.816, 18.713], [0.745, -7.63, 18.669], [-3.101, -7.584, 18.858], [-4.701, -2.808, 18.834], [0.485, -5.18, 19.093], [2.088, -9.988, 19.099], [-2.214, -4.752, 19.139], [-0.59, -9.579, 19.148], [-5.022, -5.539, 19.431], [-3.408, -10.345, 19.408], [-0.842, -7.147, 19.541], [-2.446, -2.322, 19.584], [-3.285, -6.094, 21.014], [-1.666, -10.945, 20.949]]}, "structure_relaxed_in_r2scan": {"lattice_angstrom": [[-6.409, -3.205, 0.0], [3.205, -9.614, 0.0], [-4.134, 1.497, 36.059]], "species": ["Ta", "Ta", "Ta", "Ta", "Ta", "Ta", "Ta", "Ta", "B", "B", "B", "Ta", "B", "Ta", "Ta", "Ta", "Ta", "Ta", "Ta", "Ta", "P", "B", "P", "P", "P", "P", "P", "P", "P", "B", "B", "B", "B", "B", "B", "B", "P", "P", "P", "P", "P", "P", "P", "B", "B", "B", "B", "B", "B", "B", "P", "P", "P", "P", "P", "P", "P", "B", "B", "B", "B", "B", "B", "B", "P", "P", "P", "P", "P", "P", "P", "B", "B", "B", "B", "B", "B", "B", "P", "P", "P", "P", "P", "P", "P", "B", "B", "B", "B", "B", "B", "B", "P", "P", "P", "P", "P", "P", "P", "B", "B", "B", "B", "B", "B", "B", "P", "P", "P", "P", "P", "P", "P", "B", "B", "B", "B", "B", "B", "B", "P", "P", "P", "P", "P", "P", "P", "B", "B", "B", "B", "B", "B", "B", "P", "P", "P", "P", "P", "P", "P", "B", "B", "B", "B", "B", "B", "B", "P", "P", "P", "P", "P", "P", "P", "B", "B", "Ta", "Ta", "Ta", "Ta", "Ta", "Ta", "Ta", "Ta", "B", "B", "B", "Ta", "B", "Ta", "Ta", "Ta", "Ta", "Ta", "Ta", "Ta", "B", "B", "B", "B", "Ta", "Ta", "Ta", "Ta", "Ta", "Ta", "Ta", "Ta", "B", "B", "B", "B", "Ta", "Ta", "Ta", "Ta", "Ta", "Ta", "Ta", "Ta", "B", "B", "B", "B"], "cartesian_positions_angstrom": [[-4.574, -2.933, -15.018], [-2.944, -7.702, -14.926], [0.661, -5.301, -14.653], [2.249, -10.131, -14.68], [-2.057, -4.834, -14.692], [-0.444, -9.634, -14.655], [-3.272, -10.474, -14.503], [-4.871, -5.659, -14.386], [-2.338, -2.434, -14.249], [-0.688, -7.238, -14.212], [-1.39, -11.178, -13.088], [-0.584, -3.024, -12.801], [-3.148, -6.154, -12.901], [1.056, -7.882, -12.67], [-3.351, -3.716, -12.369], [-6.003, -3.404, -12.301], [-4.479, -8.128, -12.229], [-1.684, -8.457, -12.226], [-0.954, -5.716, -12.221], [0.679, -10.604, -12.126], [-3.043, -10.509, -12.088], [-4.713, -5.659, -12.032], [-1.593, -3.14, -10.395], [-4.775, -6.518, -10.281], [1.512, -6.608, -10.198], [1.548, -9.244, -10.196], [-4.756, -2.661, -10.168], [-1.647, -6.775, -10.146], [-1.539, -9.854, -10.046], [0.01, -3.194, -9.19], [-3.159, -3.164, -9.138], [-3.198, -12.697, -9.101], [-3.228, -6.443, -9.095], [-0.052, -6.494, -9.032], [-3.24, -9.674, -9.031], [0.038, -9.589, -8.953], [0.014, -1.571, -8.035], [-3.198, -4.8, -8.009], [-0.035, -4.812, -8.001], [-3.251, -8.035, -7.94], [-3.123, -1.6, -7.903], [-0.015, -8.015, -7.834], [-3.218, -11.207, -7.851], [-4.801, -4.792, -6.864], [-1.614, -4.792, -6.838], [1.563, -4.818, -6.822], [-1.544, -1.601, -6.8], [-1.573, -11.222, -6.787], [-1.642, -8.022, -6.775], [1.592, -8.018, -6.732], [-4.795, -3.216, -5.676], [-1.605, -9.62, -5.65], [-1.621, -6.397, -5.68], [-1.582, -3.207, -5.678], [1.615, -9.625, -5.642], [1.584, -6.401, -5.649], [-4.815, -6.404, -5.703], [-3.215, -6.402, -4.545], [-3.193, -3.206, -4.542], [0.001, -9.618, -4.524], [-0.018, -6.406, -4.531], [0.008, -3.205, -4.54], [3.216, -9.618, -4.528], [-3.212, -9.613, -4.526], [-3.205, -4.807, -3.399], [-3.205, -1.602, -3.399], [0.0, -8.012, -3.399], [0.0, -4.807, -3.399], [0.0, -1.602, -3.399], [-3.205, -11.216, -3.399], [-3.205, -8.012, -3.399], [-1.602, -8.012, -2.266], [-1.602, -4.807, -2.266], [-1.602, -1.602, -2.266], [1.602, -8.012, -2.266], [1.602, -4.807, -2.266], [-4.807, -4.807, -2.266], [-1.602, -11.216, -2.266], [-1.602, -6.409, -1.133], [-1.602, -3.205, -1.133], [1.602, -9.614, -1.133], [1.602, -6.409, -1.133], [-4.807, -6.409, -1.133], [-4.807, -3.205, -1.133], [-1.602, -9.614, -1.133], [0.0, -9.614, 0.0], [0.0, -6.409, 0.0], [0.0, -3.205, 0.0], [0.0, 0.0, 0.0], [-3.205, -9.614, 0.0], [-3.205, -6.409, 0.0], [-3.205, -3.205, 0.0], [0.0, -8.012, 1.133], [0.0, -4.807, 1.133], [0.0, -1.602, 1.133], [-3.205, -11.216, 1.133], [-3.205, -8.012, 1.133], [-3.205, -4.807, 1.133], [-3.205, -1.602, 1.133], [-1.602, -1.602, 2.266], [1.602, -8.012, 2.266], [1.602, -4.807, 2.266], [-4.807, -4.807, 2.266], [-1.602, -11.216, 2.266], [-1.602, -8.012, 2.266], [-1.602, -4.807, 2.266], [1.602, -9.614, 3.399], [1.602, -6.409, 3.399], [-4.807, -6.409, 3.399], [-4.807, -3.205, 3.399], [-1.602, -9.614, 3.399], [-1.602, -6.409, 3.399], [-1.602, -3.205, 3.399], [-0.006, -3.207, 4.534], [3.206, -9.619, 4.528], [-3.203, -9.614, 4.537], [-3.202, -6.406, 4.536], [-3.2, -3.203, 4.532], [-0.005, -9.62, 4.533], [0.001, -6.408, 4.534], [-0.002, -1.607, 5.663], [-3.201, -11.227, 5.663], [-3.209, -8.002, 5.671], [-3.188, -4.797, 5.67], [0.002, -11.224, 5.674], [-0.011, -8.014, 5.656], [-0.001, -4.804, 5.678], [-4.796, -4.793, 6.772], [1.592, -8.051, 6.768], [-1.609, -7.99, 6.801], [-1.6, -1.62, 6.81], [1.598, -4.797, 6.809], [-1.601, -11.214, 6.811], [-1.591, -4.805, 6.84], [1.582, -6.456, 7.868], [-4.812, -3.23, 7.931], [-4.776, -6.352, 7.93], [-1.615, -9.58, 7.917], [1.574, -9.637, 7.936], [-1.57, -3.202, 7.985], [-1.594, -6.411, 7.996], [-3.245, -9.654, 8.976], [-3.201, -3.226, 9.062], [3.177, -9.604, 9.062], [0.079, -3.113, 9.105], [-0.042, -9.607, 9.063], [0.033, -6.441, 9.086], [-3.201, -6.43, 9.149], [0.498, -4.768, 10.068], [-3.277, -11.198, 10.126], [-0.192, -11.249, 10.139], [-3.645, -8.133, 10.131], [-3.112, -4.792, 10.327], [0.017, -1.486, 10.336], [0.026, -8.031, 10.321], [-4.722, -4.523, 11.594], [-3.264, -9.0, 11.993], [-0.634, -5.803, 12.061], [1.08, -10.615, 12.067], [-1.876, -11.364, 12.161], [1.79, -7.801, 12.284], [0.185, -3.154, 12.216], [-3.538, -6.652, 12.262], [-2.581, -3.67, 12.618], [-0.982, -8.526, 12.635], [1.572, -5.407, 12.87], [3.038, -9.829, 12.938], [0.788, -9.087, 14.133], [-4.709, -4.295, 14.112], [-0.842, -4.308, 14.115], [-3.078, -9.084, 14.335], [-1.038, -1.879, 14.501], [-0.566, -11.03, 14.531], [0.5, -6.707, 14.577], [-2.204, -6.205, 14.529], [-5.001, -7.048, 14.846], [-3.365, -11.79, 14.911], [-2.459, -3.789, 14.987], [-0.814, -8.646, 15.024], [-4.803, -2.84, 16.367], [-3.258, -7.573, 16.379], [-0.701, -4.399, 16.533], [0.933, -9.211, 16.544], [-3.516, -5.158, 16.796], [-1.874, -10.029, 16.832], [0.226, -1.55, 16.841], [1.849, -6.339, 16.86], [-2.574, -2.332, 17.127], [-1.0, -7.158, 17.106], [-4.844, -7.103, 17.282], [-3.225, -11.944, 17.307], [-0.83, -2.924, 18.672], [0.769, -7.715, 18.632], [-3.088, -7.675, 18.837], [-4.675, -2.897, 18.816], [0.508, -5.28, 19.07], [2.106, -10.103, 19.086], [-2.19, -4.836, 19.121], [-0.574, -9.653, 19.114], [-5.0, -5.629, 19.411], [-3.39, -10.44, 19.398], [-0.829, -7.24, 19.527], [-2.43, -2.429, 19.578], [-3.254, -6.2, 20.957], [-1.643, -11.028, 20.918]]}}], "notes_on_the_results": {"notes": ["the search could add or remove atoms at the chemical potentials given, as if from a reservoir, and the interface energy includes what that gained; had the two crystals been their only source, with pure elements left over, the same cells would give 2.31 J/m², or less if those elements reacted in turn"]}, "run_times": ["structure search with the learned potential PET-MAD (205 atoms): 836 s on 16 vCPUs (Intel Xeon).", "r²SCAN relaxation in our DFT code (205 atoms): 574 s on 16 vCPUs (Intel Xeon).", "r²SCAN single point in our DFT code (205 atoms): 1,035 s on 16 vCPUs (Intel Xeon)."]}